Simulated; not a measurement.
{"formula": "CaSc2Mg", "space_group": "P4mm", "property": "plasma frequency and Fermi velocity", "method": {"name": "r²SCAN", "program": "Our DFT code and BoltzTraP2 26.3.1", "known_error": "In our tests on 28 metals, its plasma frequencies missed the measured ones by 13% in the median and were mostly too high, most of all in the magnets Fe and FeSn, at 1.7 and 2.6 times the measured."}, "notes": ["BoltzTraP2 interpolated the bands from 420 irreducible k-points. The sums over the Fermi surface are at 300 K, without spin–orbit coupling. The plasma frequency is Drude's, unscreened. All electrons are taken to have one mean free path λ, which isn't calculated. Correlations that make electrons heavier are left out.", "These are the figures of the magnetic order that is given, and can change much with that order.", "The remaining notes are on the crystal's structure and ground state.", "r²SCAN can give a metal moments that are too large, or that the real one lacks, and can choose the wrong order."], "caution": "The crystal's structure or ground state is in some doubt; see the notes after the results.", "structure": {"cell": {"a": 3.494, "c": 9.142}, "sites": [["Ca", "1a", 0, 0, 0], ["Sc", "1a", 0, 0, 0.481], ["Sc", "1b", 0.5, 0.5, 0.704], ["Mg", "1b", 0.5, 0.5, 0.2642]], "relaxed_in": "r²SCAN", "starting_structure": "a calculated one from the Alexandria database"}, "values": {"plasma_frequency_eV": 2.62, "rms_fermi_velocity_1e5_m_per_s": 3.1, "resistivity_times_mean_free_path_1e-16_ohm_m2": 23.5, "lowest_plasma_frequency_eV": 2.04, "highest_plasma_frequency_eV": 2.87, "resistivity_times_mean_free_path_along_best_axis_1e-16_ohm_m2": 20.6, "resistivity_times_mean_free_path_along_worst_axis_1e-16_ohm_m2": 33.0, "spin_polarisation_of_current_percent": -15}, "ground_state": {"method": "r²SCAN", "program": "our DFT code", "energy_above_hull_meV_per_atom": 102, "magnetic_order": "ferromagnetic", "kind_of_order_is_decided_in_this_method": false}, "repeats": [{"of": "a sum over the Fermi surface", "report": ["Fermi surface at 300 K, on the structure that our DFT code relaxed, by BoltzTraP2 on VASP's bands in r²SCAN without spin–orbit coupling.", "The plasma frequency is 2.88 eV in the ab plane and 2.04 along c, with a root mean square of 2.63. The root-mean-square velocity is 3.12 × 10⁵ m/s.", "With one mean free path for all electrons, the resistivity times that path is 20.6 × 10⁻¹⁶ Ω m² in the ab plane and 33.1 along c, with a harmonic mean of 23.6.", "The mean plasma frequency is 1.71 eV for the majority spin and 2.00 eV for the minority spin, which add in squares. In this sum the two have 0.32 and 0.44 states per eV and atom, with root-mean-square velocities of 3.15 and 3.10 × 10⁵ m/s. With one relaxation time, the current's spin polarisation is 15%, in favour of the minority spin.", "Each run chooses its own uniform k-mesh, which here has 4,732 points, so part of any difference from another run may be the mesh's."], "run_times": {"this_calculation": ["BoltzTraP2, band interpolation and Boltzmann transport, 3 runs (4 atoms, 8 bands): from 5 s (84 irreducible k-points) to 5 s (420 irreducible k-points) on 4 vCPUs (AMD EPYC), summing to 15 s."]}}], "notes_on_the_results": {"notes": ["The plasma frequency is 2.87 eV in the ab plane and 2.04 along c, with a root mean square of 2.62.", "The resistivity times λ is 20.6 × 10⁻¹⁶ Ω m² in the ab plane and 33.0 along c, with a harmonic mean of 23.5.", "The mean plasma frequency is 1.71 eV for the majority spin and 1.99 eV for the minority spin, which add in squares. In these sums the two spins have 0.32 and 0.45 states per eV and atom, with root-mean-square velocities of 3.14 and 3.08 × 10⁵ m/s. With one relaxation time, the current's spin polarisation is 15%, in favour of the minority spin.", "The remaining notes are on the crystal's structure and ground state.", "The magnetic order is undecided, since the lowest states are too close to rank with confidence."]}, "run_times": {"this_property": ["Our DFT code, r²SCAN single point with band energies, 5 runs (4 atoms, 1,936 k-points, spin-polarised): from 20 s (bands at 84 k-points) to 57 s (bands at 320 k-points) on 16 vCPUs (Intel Xeon), summing to 2.9 min.", "BoltzTraP2, band interpolation and Boltzmann transport, 3 runs (4 atoms): from 4 s (8 bands, 84 irreducible k-points) to 5 s (9 bands, 420 irreducible k-points) on 4 vCPUs (AMD EPYC), summing to 14 s.", "Together these used 48 vCPU-minutes."]}}